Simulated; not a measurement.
{"formula": "Li2BiPuO6", "space_group": "R-3", "property": "orbital make-up of the electronic states", "method": {"name": "r²SCAN+U (U = 1 eV on Pu), with Löwdin's projections of the states", "program": "dft", "known_error": "We haven't tested it with a U on an f shell, and without a U another choice of orbitals often changes a share by 10 to 60% of itself, and typically moves a centre by 0.1 eV, or by 0.3 for an early metal's d and 0.7 for a metal's p."}, "notes": ["The DFT code projects the states on free atoms' orbitals, made orthogonal by Löwdin's method, and our own script averages over energy, so counts and shares are approximate.", "A shell's centre is the mean energy of the middle 80% of its filled states, over all its element's atoms, and its marks are the means around their 10% and 90% points. Its count includes its share of the bonds, so a formally empty shell has one too.", "What a shell has below the lowest energy that is counted, as in the 2s bands of N, O and F, is left out, so its count can be short.", "Energies are from the valence-band top, and states are counted down to −12 eV, or −17 for Bi 6s. A shell may have gaps between its marks, so its centre is a mean and needn't be a level. Weight in a distant band can pull a mark far out, and the centre too.", "The U lowers the filled states of the shell that it acts on and raises the empty ones, so these figures depend on its size.", "In reality the 5f states of Pu are much changed by spin–orbit coupling and by correlation, which are left out, so their figures are only a rough guide.", "The shares of the highest filled and the lowest empty state are means over any states that are degenerate with them. Those within 0.3 eV can differ, since a flatter band nearby can outweigh that state.", "The rest of the states lies in shells that aren't named, such as most elements' outer s, or in no orbital, as between the atoms. Most metals' empty p shells aren't projected on, so their neighbours' counts and shares take in part of that weight.", "The d shell of Pu is wide enough to take in part of the neighbours' states, so its weight in the filled states can be too high.", "These states are calculated without spin–orbit coupling, which would split Bi 6p.", "The remaining notes are on the crystal's structure and ground state.", "With spin–orbit coupling a gap in r²SCAN+U is usually too narrow, so it needn't be nearer the real one than the gap without.", "r²SCAN+U can choose the wrong magnetic order, or give one to a crystal that really has none."], "caution": "The crystal's structure or ground state is in some doubt; see the notes after the results.", "values": {"filled_shells": {"Bi 6s": {"electrons_per_atom": 1.8, "centre_eV": -8.03, "lower_mark_eV": -10.9, "upper_mark_eV": -0.7}, "Bi 6p": {"electrons_per_atom": 1.1, "centre_eV": -4.05, "lower_mark_eV": -5.0, "upper_mark_eV": -1.8}, "Pu 6d": {"electrons_per_atom": 1.7, "centre_eV": -3.84, "lower_mark_eV": -4.8, "upper_mark_eV": -2.5}, "Pu 5f": {"electrons_per_atom": 4.7, "centre_eV": -2.33, "lower_mark_eV": -3.7, "upper_mark_eV": -1.0}, "O 2p": {"electrons_per_atom": 4.7, "centre_eV": -2.57, "lower_mark_eV": -4.4, "upper_mark_eV": -1.0}}, "shares_within_0.3_eV_of_the_valence_band_top_percent": {"O 2p": 63, "Pu 5f": 16, "Bi 6s": 12, "Pu 6d": 1, "Bi 6p": 1, "the rest": 7}, "shares_within_0.3_eV_of_the_conduction_band_bottom_percent": {"Pu 5f": 77, "O 2p": 18, "Bi 6p": 2, "the rest": 3}, "shares_of_the_highest_filled_state_percent": {"O 2p": 71, "Bi 6s": 18, "the rest": 11}, "shares_of_the_lowest_empty_state_percent": {"Pu 5f": 82, "O 2p": 9, "Bi 6p": 4, "the rest": 4}}, "structure": {"cell": {"a": 5.328, "c": 15.763}, "sites": [["Li", "6c", 0, 0, 0.2008], ["Bi", "3a", 0, 0, 0], ["Pu", "3b", 0, 0, 0.5], ["O", "18f", 0.0134, 0.361, 0.2374]], "relaxed_in": "r²SCAN+U (U = 1 eV on Pu)", "starting_structure": "a calculated one from the Alexandria database"}, "ground_state": {"method": "r²SCAN+U", "program": "dft", "energy_above_hull_meV_per_atom": 85, "magnetic_order": "antiferromagnetic"}, "notes_on_the_results": {"notes": ["The remaining notes are on the crystal's structure and ground state.", "The ground state's moments on plutonium are the spins alone, without the orbital moments that spin–orbit coupling brings. The real moments on plutonium, and their order, may be quite different, or they may vanish.", "The electrons with a U may settle in several states, and this is the lowest that a search found in this cell."]}, "run_times": {"this_property": ["r²SCAN+U single point with density of states (20 atoms, 6×6×6 k-mesh, 12×12×12 k-mesh for the density of states, spin-polarised): 3.2 min on 16 vCPUs (Intel Xeon)."]}}